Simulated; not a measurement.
{"formula": "Hf3NbC2As2", "space_group": "P3m1", "property": "relaxed structure and formation energy", "method": {"name": "r²SCAN", "program": "our DFT code", "known_error": "On compounds other than oxides and halides in our tests, it missed measured formation enthalpies by 0.06 eV per atom and volumes by 1.6% on average. Its competing phases and elements may have used any of our builds. Put on one zero, their energies agreed within 0.13 meV per atom in nine of ten, but about one magnetic run in fifty ended in another state."}, "notes": ["A learned potential took the relaxation's first steps, and DFT finished it. No distortion of lower symmetry was looked for, except any that an order of spins or orbitals brings, so the crystal may be unstable against one.", "The values with spin–orbit coupling rest on a further run, with no atom moved. All the others leave it out.", "The hull is built from a list of measured and predicted phases of these elements, in the same method. Most of those were relaxed by a learned potential and then loosely by DFT, which in a few left the potential's cell as it was.", "In our tests the cohesive energies of 22 transition metals missed by 0.4 eV per atom on average, and a compound carries its elements' errors in proportion.", "The states at the Fermi level are averaged over about 0.1 eV.", "A label such as Hf1 counts that element's sites, in the structure's order.", "Our list of phases has no other structure of this formula, so none was compared."], "structure": {"cell": {"a": 3.404, "c": 12.272}, "sites": [["Hf", "1a", 0, 0, 0], ["Hf", "1a", 0, 0, 0.3047], ["Hf", "1b", "1/3", "2/3", 0.5065], ["Nb", "1b", "1/3", "2/3", 0.8075], ["C", "1c", "2/3", "1/3", 0.4055], ["C", "1c", "2/3", "1/3", 0.9027], ["As", "1a", 0, 0, 0.6617], ["As", "1b", "1/3", "2/3", 0.1528]], "relaxed_in": "r²SCAN", "before_relaxation": {"source": "a calculated one from the Open Quantum Materials Database", "space_group": "P3m1", "cell": {"a": 3.394, "c": 12.442}, "sites": [["Hf", "1a", 0, 0, 0], ["Hf", "1a", 0, 0, 0.3073], ["Hf", "1b", "1/3", "2/3", 0.5066], ["Nb", "1b", "1/3", "2/3", 0.809], ["C", "1c", "2/3", "1/3", 0.4063], ["C", "1c", "2/3", "1/3", 0.9039], ["As", "1a", 0, 0, 0.6625], ["As", "1b", "1/3", "2/3", 0.154]]}}, "values": {"formation_energy_eV_per_atom": -1.023, "energy_above_hull_meV_per_atom": 17, "cohesive_energy_eV_per_atom": 6.83, "band_gap_eV": 0.0, "states_at_fermi_level_per_eV_per_atom": 0.43, "unenhanced_sommerfeld_coefficient_mJ_per_K2_per_mol_of_atoms": 1.01, "density_g_per_cm3": 10.82, "volume_Å3_per_atom": 15.39, "magnetic_order": "none", "formation_energy_with_spin_orbit_eV_per_atom": -1.023, "band_gap_with_spin_orbit_eV": 0.0, "states_at_fermi_level_with_spin_orbit_per_eV_per_atom": 0.43, "dimensions_of_bonding": 3, "is_polar": true, "nearest_neighbours_Å": {"Nb–C": 2.29, "Hf–C": 2.3, "Nb–As": 2.66, "Hf–As": 2.71}, "neighbours": {"Hf1": "3 C at 2.30 Å, 3 As at 2.72 Å, 3 Nb at 3.07 Å and 7 Hf (6 at 3.40 and 1 at 3.74 Å) [HfC₃As₃ octahedron, angles 78 to 95°]", "Hf2": "3 C at 2.32 Å, 3 As at 2.71 Å and 10 Hf (3 at 3.16, 6 at 3.40 and 1 at 3.74 Å) [HfC₃As₃ octahedron, angles 78 to 94°]", "Hf3": "3 C at 2.32 Å, 3 As at 2.74 Å and 9 Hf (3 at 3.16 and 6 at 3.40 Å) [HfC₃As₃ octahedron, angles 77 to 94°]", "Nb": "3 C at 2.29 Å, 3 As at 2.66 Å, 3 Hf at 3.07 Å and 6 Nb at 3.40 Å [NbC₃As₃ octahedron, angles 80 to 96°]", "C1": "6 Hf at 2.32 Å", "C2": "3 Nb at 2.29 Å and 3 Hf at 2.30 Å", "As1": "3 Nb at 2.66 Å and 3 Hf at 2.74 Å", "As2": "6 Hf (3 at 2.71 and 3 at 2.72 Å)"}, "lowest_mixture_of_other_formulas": [{"formula": "HfNbCAs", "space_group": "P-3m1", "share_of_atoms": 0.5, "formation_energy_eV_per_atom": -0.956, "structure_is_from": "OQMD"}, {"formula": "Hf3C2As", "space_group": "P6_3/mmc", "share_of_atoms": 0.375, "formation_energy_eV_per_atom": -1.114, "structure_is_from": "OQMD"}, {"formula": "HfAs", "space_group": "P6_3/mmc", "share_of_atoms": 0.125, "formation_energy_eV_per_atom": -1.151, "structure_is_from": "the Materials Project"}], "energy_above_that_mixture_meV_per_atom": 17}, "repeats": [{"of": "relaxation and ground state", "report": ["VASP relaxed Hf₃NbC₂As₂ again in r²SCAN, from our DFT code's structure but with its own starting spins, with VASP's own PAW files and energies of the elements. Our DFT code's values are in brackets.", "It has space group P3m1, with a = 3.403 Å (3.404 Å), c = 12.266 Å (12.272 Å), and no atom shifted by more than 0.003 Å within the cell.", "Formation energy: −1.035 eV per atom (−1.023).", "Volume: 15.37 Å³ per atom (15.39).", "Gap: 0.00 eV (0.00)."], "run_times": {"this_calculation": ["The learned potential PET-OMat, finite-difference Hessian to precondition DFT's relaxation (8 atoms): 8 s on 4 vCPUs (Intel Xeon)."]}}], "notes_on_the_results": {"notes": ["Through its 3 C and 3 As, Hf1 shares a face with 1 Hf, edges with 6 Hf and 3 Nb, and corners with 6 Hf (Hf–As–Hf 138°) and 3 Nb. Through its 3 C and 3 As, Hf2 shares a face with 1 Hf, edges with 9 Hf, and corners with 9 Hf (Hf–C/As–Hf 138 to 180°). Through its 3 C and 3 As, Hf3 shares a face with 1 Nb, edges with 9 Hf, and corners with 3 Hf (Hf–C–Hf 180°) and 6 Nb. Through its 3 C and 3 As, Nb shares a face with 1 Hf, edges with 3 Hf and 6 Nb, and corners with 9 Hf.", "The formation energy is relative to hcp Hf, bcc Nb, graphite and black As (not its usual form).", "No lower state came from starting with parallel or opposed spins."]}, "run_times": {"relaxation_and_ground_state": ["The learned potential PET-MAD, first guess at the structure, which DFT may not use (8 atoms): 11 s on 4 vCPUs (Intel Xeon).", "Our DFT code, r²SCAN single point, 8 runs: from 12 s (8 atoms, 288 k-points, light settings) to 33 s (16 atoms, 144 k-points, spin-polarised, light settings) on 4 vCPUs (AMD EPYC), summing to 2.6 min.", "Our DFT code, r²SCAN single point, 2 runs (16 atoms, spin-polarised, light settings): 21 s (150 k-points) and 24 s (144 k-points) on 16 vCPUs (AMD EPYC).", "Our DFT code, r²SCAN relaxation (8 atoms, 363 k-points, 5 steps): 11 s on 16 vCPUs (AMD EPYC).", "Our DFT code, r²SCAN single point with band energies (8 atoms, 450 k-points, bands at 192 k-points): 12 s on 16 vCPUs (AMD EPYC).", "Our DFT code, r²SCAN single point with density of states (8 atoms, 225 k-points, 1,800-point k-mesh for the density of states): 27 s on 4 vCPUs (AMD EPYC).", "Our DFT code, r²SCAN+SOC single point with density of states (8 atoms, 225 k-points, 1,800-point k-mesh for the density of states): 29 s on 16 vCPUs (AMD EPYC).", "Together these used 39 vCPU-minutes."]}}